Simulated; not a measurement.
{"material": "amorphous SiO₂/largely crystalline HfO₂ with an oxide layer of 50% Al and 50% Po", "family": "dipole layers between amorphous silica and largely crystalline hafnia", "design": {"dopant": "Al", "codopant": "Po", "share": 50}, "added_cations_1e14_per_cm2": {"Al": 3.63, "Po": 3.63}, "method": "Learned potentials made this structure. NEP89 quenched the two films, and PET-MAD relaxed them, and then, with every mass set to 25 u, melted the middle of the stack at 5000 K, held it at 3200 K for 4.5 ps, cooled it to 1400 K in 9 ps and then to 100 K, and relaxed it. r²SCAN at 500 eV (PAW, Γ point, dipole correction) then relaxed it for up to 12 steps, towards 0.12 eV/Å. Atoms tagged 0 stayed where the potentials put them, and those tagged 2 moved as one body. The undoped stacks' and crystalline oxides' values were calculated beforehand in the DFT code, with the same PAW files. A threshold shift is the vacuum step of a blank, which is the same stack with a layer of HfO₂, less this stack's.", "check_against_measurements": "This method missed its check: for six elements, differences between mean shifts were 0.32 V off, where 0.25 was allowed and predicting no change gives 0.44. That supports a large change's direction, and not its size. The other quantities are unchecked. Measured with Al alone, in other stacks: +40 mV for each 10¹⁴/cm² (Suarez-Segovia et al., IEEE Electron Device Letters), and +0.12 V for 0.56 nm of its oxide (Zheng et al., IEEE Transactions on Electron Devices, 2022). No measured shift was compared for Po.", "limits": "There is no silicon channel, gate metal or fixed charge, and the layer was put at the interface by hand. The potentials have no explicit long-range electrostatics. PET-MAD's energies favour large dipoles more than r²SCAN's do, so it probably exaggerates differences between layers. The slab's free faces can set its gap. The melt's height is fixed by an assumed volume for each oxide, which the added thickness mostly repeats.", "note": "This is one small glass. Its step scatters from glass to glass by 0.6 to 1.2 V, depending on the layer, so only the mean of many is a prediction. A state's shares are as the DFT code divides it among the atoms, and another division would give other shares.", "zero_of_the_shifts": "The blank only adds HfO₂ to HfO₂, which should shift nothing, yet its vacuum step lies 0.26 ± 0.05 V from that of the stack with no layer, for an unknown cause. So the zero of these shifts is unsure by about that much, and those from the blank were mostly more negative than the measured ones.", "threshold_shift_of_all_cells_V": {"mean": -0.625, "standard_error": 0.078, "cells": 123, "mean_from_the_stack_with_no_layer": -0.358}, "r2SCAN": {"vacuum_step_hafnia_less_silica_eV": -0.674, "slab_gap_eV": 2.882, "highest_filled_state_shares": {"Si": 0.0, "O": 0.95, "Hf": 0.05, "Po": 0.0, "Al": 0.0}, "lowest_empty_state_shares": {"Si": 0.02, "O": 0.46, "Hf": 0.01, "Po": 0.5, "Al": 0.01}, "threshold_shift_V": -0.835, "largest_force_left_eV_per_angstrom": 0.08, "dopants": {"Al": {"effective_coordination_number": 3.92, "oxygen_bond_angstrom": 1.763, "share_of_its_oxygens_on_Si": 0.23, "share_of_its_oxygens_on_Hf": 0.54}, "Po": {"effective_coordination_number": 3.55, "oxygen_bond_angstrom": 2.07, "share_of_its_oxygens_on_Si": 0.5, "share_of_its_oxygens_on_Hf": 0.36}}, "Si_O_Si_bridges": 42, "oxygens_on_one_Si": 12, "O_O_bonds": 0}, "structure_from_the_learned_potentials": {"cell_angstrom": [10.5, 10.5, 29.0], "elements": "Si O O O O O O Si O Si O O Si O Si Si O O O O O O O Si O Si Si Si O Si O O Si O Si O O O Si Si O O O O O O Si Si O O O O O O Si Si O O O O O Si Si O O O O Si O Si O Si O Hf Hf O Hf Hf Hf O O Hf Hf O O Hf Hf O Hf O O O O O O O Hf O Hf Hf O O O Hf O O O O O O Hf O O Hf O O O Hf O O O Hf O O O Hf O Hf O O O O O O O Hf Hf O Hf Hf O O O O O O O O O O Po O O Po Al O O Al Al O O Al Po O Po O", "tags": "0001010101010001011001101010100111000001011010011110001100101100101111101222212122212212112121222111122122112211111112222221122111212121122121111111111111111111111111", "positions_angstrom": [[4.192, 7.309, 6.223], [10.113, 2.678, 6.899], [5.676, 0.878, 5.101], [3.997, 4.83, 12.177], [7.445, 2.252, 6.606], [5.569, 9.652, 12.534], [2.158, 2.069, 6.377], [6.422, 9.246, 11.197], [2.629, 6.923, 5.995], [1.099, 2.428, 12.537], [1.363, 6.406, 8.323], [2.085, 5.736, 10.684], [7.486, 5.762, 8.557], [6.693, 7.176, 8.444], [5.198, 10.013, 5.92], [8.548, 0.276, 9.752], [8.448, 8.192, 6.356], [6.11, 3.405, 11.561], [7.314, 5.184, 10.015], [10.499, 6.681, 5.956], [5.989, 3.708, 5.233], [3.857, 2.926, 10.333], [0.198, 7.672, 10.388], [3.377, 1.341, 7.173], [1.597, 9.595, 11.991], [1.363, 6.176, 6.696], [0.12, 10.309, 11.956], [5.959, 2.256, 5.983], [7.408, 7.98, 11.54], [1.162, 3.162, 7.059], [6.44, 9.789, 6.941], [8.686, 3.066, 10.876], [0.821, 6.302, 9.84], [9.99, 0.163, 10.503], [8.837, 1.728, 7.204], [5.156, 6.067, 5.863], [8.263, 9.516, 8.759], [6.666, 4.734, 7.603], [5.213, 7.354, 9.061], [9.705, 4.227, 11.408], [4.788, 8.552, 5.317], [4.454, 2.264, 12.988], [4.594, 6.222, 10.038], [4.737, 2.256, 7.083], [7.278, 0.1, 10.773], [1.644, 3.34, 8.614], [6.424, 5.077, 6.009], [9.226, 0.786, 16.486], [9.534, 9.375, 12.703], [2.036, 2.836, 13.779], [0.292, 3.832, 12.484], [8.926, 6.031, 7.874], [8.643, 1.626, 8.811], [3.774, 10.405, 6.589], [4.517, 3.346, 11.768], [7.446, 4.104, 11.183], [4.245, 7.67, 7.82], [7.83, 5.786, 5.508], [5.411, 8.694, 10.024], [1.404, 4.589, 6.372], [8.418, 4.949, 12.251], [2.231, 8.373, 12.885], [8.938, 6.659, 6.363], [8.978, 0.225, 6.591], [1.02, 7.449, 13.423], [2.813, 1.052, 8.67], [10.228, 5.107, 10.181], [2.476, 2.352, 9.656], [1.616, 2.109, 11.017], [3.525, 6.095, 11.262], [6.045, 6.022, 15.051], [8.029, 9.513, 7.149], [6.099, 7.254, 18.692], [9.5, 1.458, 23.472], [4.252, 9.291, 22.372], [0.754, 7.852, 23.896], [6.001, 1.456, 23.473], [0.896, 2.953, 18.477], [9.5, 6.707, 23.471], [4.298, 1.595, 19.978], [2.502, 8.175, 22.079], [7.75, 9.294, 22.375], [2.502, 6.704, 23.468], [2.585, 1.748, 18.078], [0.748, 5.412, 23.838], [0.751, 4.041, 22.37], [9.445, 5.303, 19.754], [7.746, 5.414, 23.845], [2.552, 0.398, 19.746], [0.844, 9.488, 20.221], [7.752, 2.606, 23.899], [2.634, 6.959, 18.152], [6.002, 2.927, 22.083], [5.806, 9.736, 18.193], [7.752, 7.856, 23.899], [4.25, 7.853, 23.897], [7.75, 4.044, 22.373], [2.5, 4.252, 18.294], [7.698, 8.473, 18.353], [6.112, 0.593, 19.815], [9.645, 9.231, 18.353], [2.501, 2.924, 22.078], [4.249, 2.603, 23.897], [4.239, 8.226, 18.612], [7.746, 0.165, 23.847], [9.489, 0.205, 21.888], [0.606, 3.896, 16.323], [8.585, 6.812, 18.96], [0.754, 2.603, 23.896], [2.497, 0.2, 21.886], [2.473, 5.647, 19.743], [5.742, 1.803, 17.867], [0.666, 6.681, 19.725], [4.193, 2.996, 18.436], [4.166, 6.772, 20.115], [4.226, 9.538, 20.25], [0.296, 7.461, 16.433], [0.752, 9.291, 22.371], [9.5, 8.179, 22.084], [5.996, 0.204, 21.887], [0.748, 0.162, 23.84], [4.251, 4.042, 22.37], [2.498, 5.45, 21.886], [2.75, 5.8, 15.322], [10.143, 1.253, 17.784], [6.001, 6.704, 23.472], [5.995, 5.453, 21.885], [5.87, 5.57, 19.76], [7.877, 1.471, 19.804], [4.183, 3.429, 15.959], [4.252, 0.162, 23.843], [5.236, 4.83, 17.913], [6.002, 8.177, 22.084], [2.531, 9.491, 18.264], [9.489, 5.454, 21.886], [4.517, 5.77, 16.245], [9.556, 0.369, 19.701], [9.501, 2.928, 22.084], [2.501, 1.455, 23.47], [0.923, 8.224, 18.47], [4.251, 5.411, 23.842], [3.13, 9.122, 14.082], [7.61, 4.538, 20.26], [0.79, 4.198, 20.209], [4.549, 7.786, 16.502], [9.894, 10.118, 15.59], [0.213, 1.143, 12.882], [8.736, 5.134, 15.792], [8.808, 2.189, 15.811], [9.52, 3.905, 18.276], [3.566, 1.942, 14.802], [4.302, 4.208, 20.204], [0.777, 1.546, 19.977], [0.767, 5.726, 15.217], [9.473, 8.442, 15.611], [5.317, 0.124, 15.375], [7.91, 7.909, 16.394], [6.156, 0.426, 16.904], [7.713, 6.428, 15.362], [7.846, 0.087, 17.046], [7.688, 9.489, 20.194], [9.3, 3.698, 16.508], [9.321, 7.442, 12.166], [3.39, 7.466, 12.13], [5.123, 8.791, 14.421], [8.826, 7.378, 14.277]]}, "structure_after_r2SCAN": {"cell_angstrom": [10.5, 10.5, 29.0], "elements": "Si O O O O O O Si O Si O O Si O Si Si O O O O O O O Si O Si Si Si O Si O O Si O Si O O O Si Si O O O O O O Si Si O O O O O O Si Si O O O O O Si Si O O O O Si O Si O Si O Hf Hf O Hf Hf Hf O O Hf Hf O O Hf Hf O Hf O O O O O O O Hf O Hf Hf O O O Hf O O O O O O Hf O O Hf O O O Hf O O O Hf O O O Hf O Hf O O O O O O O Hf Hf O Hf Hf O O O O O O O O O O Po O O Po Al O O Al Al O O Al Po O Po O", "tags": "0001010101010001011001101010100111000001011010011110001100101100101111101222212122212212112121222111122122112211111112222221122111212121122121111111111111111111111111", "positions_angstrom": [[4.192, 7.309, 6.223], [10.113, 2.678, 6.899], [5.676, 0.878, 5.101], [4.041, 4.787, 12.156], [7.445, 2.252, 6.606], [5.579, 9.568, 12.523], [2.158, 2.069, 6.377], [6.406, 9.232, 11.167], [2.629, 6.923, 5.995], [1.1, 2.352, 12.501], [1.363, 6.406, 8.323], [2.128, 5.722, 10.669], [7.486, 5.762, 8.557], [6.693, 7.176, 8.444], [5.198, 10.013, 5.92], [8.538, 0.275, 9.746], [8.448, 8.192, 6.356], [6.15, 3.381, 11.5], [7.372, 5.19, 10.02], [10.499, 6.681, 5.956], [5.989, 3.708, 5.233], [3.871, 2.941, 10.279], [0.244, 7.683, 10.354], [3.377, 1.341, 7.173], [1.606, 9.573, 11.95], [1.363, 6.176, 6.696], [0.115, 10.258, 11.899], [5.959, 2.256, 5.983], [7.398, 7.956, 11.442], [1.162, 3.162, 7.059], [6.44, 9.789, 6.941], [8.743, 3.056, 10.854], [0.863, 6.309, 9.842], [10.0, 0.135, 10.448], [8.837, 1.728, 7.204], [5.156, 6.067, 5.863], [8.263, 9.516, 8.759], [6.666, 4.734, 7.603], [5.213, 7.354, 9.061], [9.745, 4.21, 11.418], [4.788, 8.552, 5.317], [4.481, 2.174, 12.873], [4.64, 6.193, 10.027], [4.737, 2.256, 7.083], [7.272, 0.095, 10.767], [1.644, 3.34, 8.614], [6.424, 5.077, 6.009], [9.279, 0.577, 16.225], [9.524, 9.312, 12.612], [2.07, 2.667, 13.732], [0.341, 3.792, 12.481], [8.926, 6.031, 7.874], [8.643, 1.626, 8.811], [3.774, 10.405, 6.589], [4.557, 3.306, 11.714], [7.494, 4.08, 11.162], [4.245, 7.67, 7.82], [7.83, 5.786, 5.508], [5.381, 8.71, 9.99], [1.404, 4.589, 6.372], [8.452, 4.914, 12.255], [2.217, 8.318, 12.819], [8.938, 6.659, 6.363], [8.978, 0.225, 6.591], [1.014, 7.347, 13.256], [2.813, 1.052, 8.67], [10.264, 5.13, 10.222], [2.487, 2.351, 9.638], [1.634, 2.07, 10.988], [3.572, 6.056, 11.247], [6.073, 5.799, 14.796], [8.029, 9.513, 7.149], [6.133, 6.983, 18.543], [9.507, 1.141, 23.238], [4.26, 8.975, 22.137], [0.761, 7.536, 23.662], [6.008, 1.14, 23.239], [0.911, 2.654, 18.27], [9.507, 6.391, 23.237], [4.302, 1.307, 19.746], [2.509, 7.858, 21.845], [7.757, 8.978, 22.141], [2.509, 6.387, 23.234], [2.599, 1.46, 17.833], [0.755, 5.095, 23.604], [0.758, 3.724, 22.136], [9.463, 5.009, 19.52], [7.753, 5.097, 23.611], [2.57, 0.107, 19.518], [0.846, 9.188, 19.98], [7.76, 2.29, 23.664], [2.636, 6.676, 17.936], [6.009, 2.61, 21.849], [5.856, 9.46, 17.964], [7.76, 7.539, 23.665], [4.258, 7.536, 23.663], [7.757, 3.727, 22.139], [2.508, 3.964, 18.064], [7.722, 8.166, 18.162], [6.112, 0.298, 19.608], [9.656, 8.966, 18.084], [2.509, 2.608, 21.844], [4.256, 2.286, 23.663], [4.252, 7.928, 18.404], [7.754, -0.152, 23.613], [9.496, -0.112, 21.654], [0.664, 3.76, 16.059], [8.661, 6.507, 18.64], [0.761, 2.286, 23.662], [2.504, -0.117, 21.652], [2.477, 5.35, 19.524], [5.755, 1.55, 17.639], [0.678, 6.383, 19.513], [4.204, 2.72, 18.212], [4.165, 6.477, 19.888], [4.255, 9.252, 20.009], [0.308, 7.212, 16.245], [0.759, 8.974, 22.136], [9.507, 7.862, 21.849], [6.004, -0.113, 21.653], [0.755, -0.155, 23.606], [4.258, 3.725, 22.136], [2.505, 5.133, 21.652], [2.808, 5.627, 15.056], [10.156, 1.003, 17.56], [6.009, 6.388, 23.238], [6.002, 5.136, 21.651], [5.876, 5.275, 19.55], [7.886, 1.162, 19.558], [4.198, 3.178, 15.772], [4.259, -0.155, 23.609], [5.256, 4.574, 17.684], [6.01, 7.861, 21.85], [2.546, 9.201, 18.041], [9.496, 5.137, 21.652], [4.562, 5.469, 16.002], [9.567, 0.077, 19.473], [9.508, 2.612, 21.849], [2.509, 1.138, 23.236], [0.933, 7.931, 18.269], [4.258, 5.094, 23.608], [3.089, 9.03, 14.042], [7.628, 4.267, 20.01], [0.794, 3.895, 19.975], [4.59, 7.499, 16.297], [9.971, 9.888, 15.369], [0.159, 1.102, 12.811], [8.761, 4.917, 15.531], [8.958, 1.987, 15.513], [9.566, 3.648, 18.012], [3.596, 1.703, 14.633], [4.317, 3.916, 19.968], [0.798, 1.248, 19.755], [0.825, 5.542, 14.993], [9.487, 8.235, 15.487], [5.284, -0.144, 15.238], [7.879, 7.691, 16.167], [6.197, 0.175, 16.709], [7.738, 6.212, 15.132], [7.881, -0.105, 16.726], [7.718, 9.186, 19.965], [9.374, 3.502, 16.244], [9.306, 7.419, 12.037], [3.44, 7.431, 12.111], [5.05, 8.558, 14.312], [8.889, 7.188, 14.103]]}, "run_times": ["melt and quench of 2 cells with the learned potential PET-MAD, 64 runs (166 atoms): 2,505 to 5,119 s each on 4 vCPUs (AMD EPYC, Intel Xeon).", "r²SCAN relaxation, 127 runs (166 atoms): 404 to 3,787 s each on 16 vCPUs (AMD EPYC, Intel Xeon).", "HSE06 single point, 4 runs (166 atoms): 652 to 1,815 s each on 16 vCPUs (AMD EPYC, Intel Xeon)."]}